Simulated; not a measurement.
{"formula": "Zr5Sn3S", "space_group": "P6_3/mcm", "property": "relaxed structure and formation energy", "method": {"name": "r²SCAN", "program": "dft", "known_error": "On alloys and other crystals with few anions or none in our tests, it missed measured formation enthalpies by 0.05 eV per atom and volumes by 1.5% on average. Its competing phases and elements may have used one too. Put on one zero, their energies agreed within 0.13 meV per atom in nine of ten, but about one magnetic run in fifty ended in another state."}, "notes": ["A learned potential took the relaxation's first steps, and DFT finished it. No distortion of lower symmetry was looked for, except any that an order of spins or orbitals brings, so the crystal may be unstable against one.", "The values with spin–orbit coupling rest on a further run, with no atom moved. All the others leave it out.", "The hull is built from a list of measured and predicted phases of these elements, in the same method. Most of those were relaxed by a learned potential and then loosely by DFT, which in a few left the potential's cell as it was.", "In our tests the cohesive energies of 22 transition metals missed by 0.4 eV per atom on average, and a compound carries its elements' errors in proportion.", "The states at the Fermi level are averaged over about 0.1 eV.", "A label such as Zr1 counts that element's sites, in the structure's order.", "Our list of phases has no other structure of this formula, so none was compared."], "values": {"formation_energy_eV_per_atom": -0.984, "energy_above_hull_meV_per_atom": 0, "cohesive_energy_eV_per_atom": 5.56, "band_gap_eV": 0.0, "states_at_fermi_level_per_eV_per_atom": 0.4, "unenhanced_sommerfeld_coefficient_mJ_per_K2_per_mol_of_atoms": 0.95, "density_g_per_cm3": 7.38, "volume_Å3_per_atom": 21.1, "magnetic_order": "none", "formation_energy_with_spin_orbit_eV_per_atom": -0.986, "band_gap_with_spin_orbit_eV": 0.0, "states_at_fermi_level_with_spin_orbit_per_eV_per_atom": 0.39, "dimensions_of_bonding": 3, "is_polar": false, "nearest_neighbours_Å": {"Zr–S": 2.63, "Zr–Sn": 2.98, "Zr–Zr": 2.99}, "neighbours": {"Zr1": "8 Zr (2 at 2.99 and 6 at 3.58 Å) and 6 Sn at 3.01 Å", "Zr2": "2 S at 2.63 Å (70° apart), 5 Sn (1 at 2.98, 2 at 2.99 and 2 at 3.25 Å) and 10 Zr (4 at 3.58, 4 at 3.69 and 2 at 3.74 Å)", "Sn": "9 Zr at 2.98 to 3.25 Å and 2 Sn at 3.45 Å", "S": "6 Zr at 2.63 Å [SZr₆ octahedron]"}, "lowest_mixture_of_other_formulas": [{"formula": "Zr5Sn4", "space_group": "P6_3/mcm", "share_of_atoms": 0.6, "formation_energy_eV_per_atom": -0.65, "structure_is_from": "the Materials Project"}, {"formula": "ZrS", "space_group": "P-6m2", "share_of_atoms": 0.222, "formation_energy_eV_per_atom": -1.859, "structure_is_by_analogy": true}, {"formula": "Zr5Sn3", "space_group": "P6_3/mcm", "share_of_atoms": 0.178, "formation_energy_eV_per_atom": -0.633, "structure_is_from": "the Materials Project"}], "energy_above_that_mixture_meV_per_atom": -69}, "structure": {"cell": {"a": 8.556, "c": 5.989}, "sites": [["Zr", "4d", "1/3", "2/3", 0], ["Zr", "6g", 0.2522, 0, 0.25], ["Sn", "6g", 0.6004, 0, 0.25], ["S", "2b", 0, 0, 0]], "relaxed_in": "r²SCAN", "before_relaxation": {"source": "a calculated one from the Materials Project", "space_group": "P6_3/mcm", "cell": {"a": 8.558, "c": 5.989}, "sites": [["Zr", "4d", "1/3", "2/3", 0], ["Zr", "6g", 0.2522, 0, 0.25], ["Sn", "6g", 0.6005, 0, 0.25], ["S", "2b", 0, 0, 0]]}}, "notes_on_the_results": {"notes": ["The formation energy is relative to ω-Zr (lower in r²SCAN than its usual form), grey Sn and orthorhombic S₈.", "The relaxed crystal is itself among the listed phases, one from the Materials Project, and the Materials Project or the COD lists a sample in its space group.", "No lower state came from starting with parallel spins."]}, "run_times": {"relaxation_and_ground_state": ["r²SCAN single point, 5 runs (18 atoms): from 8 s (96 k-points, light settings) to 36 s (324 k-points) on 4 vCPUs, summing to 1.9 min.", "r²SCAN relaxation (18 atoms, 175 k-points, 5 steps): 35 s on 4 vCPUs (Intel Xeon Platinum 8375C).", "r²SCAN single point with band energies (18 atoms, 175 k-points, bands at 78 k-points): 56 s on 4 vCPUs (Intel Xeon Platinum 8488C).", "r²SCAN single point with density of states (18 atoms, 80 k-points, 640-point k-mesh for the density of states): 44 s on 4 vCPUs (Intel Xeon Platinum 8488C).", "r²SCAN+SOC single point with density of states (18 atoms, 80 k-points, 640-point k-mesh for the density of states): 4 s on one H100 GPU.", "Together these used 17 vCPU-minutes and 4 s of an H100."]}}